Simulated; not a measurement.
{"formula": "C22H12Cl2N2O", "space_group": "P-1", "property": "electric field gradients and quadrupole couplings", "method": {"name": "r²SCAN+rVV10", "program": "dft", "known_error": "In our tests on 74 crystals, 83 quadrupole couplings of various elements lay typically 10% from the measured ones, and within 25% four times in five, though small ones can be far off."}, "notes": ["The gradients are for atoms at rest. Vzz is the tensor's principal value of largest size. A coupling is the size of eQVzz/h, for the isotope's tabulated quadrupole moment Q (Stone, IAEA, INDC(NDS)-0833, 2021). A site's number counts its element's sites in the structure's order.", "Our tests had no ²H, and no ¹⁴N in a molecule. Where water or a CH₃, NH₃ or NH₄ group turns, a measured coupling is an average, and can be far smaller.", "The remaining notes are on the crystal's structure and ground state.", "In a crystal of molecules, the gap in r²SCAN+rVV10 was typically 35 to 45% narrower than by G₀W₀ in our tests."], "caution": "Some of these results are doubtful; see the notes after them.", "structure": {"cell": {"a": 7.634, "b": 8.903, "c": 13.386, "alpha": 78.43, "beta": 85.64, "gamma": 72.84}, "sites": [["C", "2i", 0.0079, 0.3747, 0.3515], ["C", "2i", 0.0208, 0.9835, 0.3162], ["C", "2i", 0.0609, 0.8388, 0.271], ["C", "2i", 0.0941, 0.1125, 0.2948], ["C", "2i", 0.1088, 0.5314, 0.589], ["C", "2i", 0.128, 0.9814, 0.6129], ["C", "2i", 0.1436, 0.8303, 0.5916], ["C", "2i", 0.248, 0.1376, 0.1219], ["C", "2i", 0.2449, 0.7591, 0.2328], ["C", "2i", 0.2444, 0.1414, 0.2262], ["C", "2i", 0.2463, 0.5855, 0.5285], ["C", "2i", 0.2386, 0.0788, 0.5695], ["C", "2i", 0.253, 0.6579, 0.1638], ["C", "2i", 0.265, 0.7331, 0.5307], ["C", "2i", 0.3989, 0.1515, 0.06], ["C", "2i", 0.3973, 0.1651, 0.2657], ["C", "2i", 0.4076, 0.7732, 0.2656], ["C", "2i", 0.4198, 0.5734, 0.1276], ["C", "2i", 0.42, 0.4098, 0.8387], ["C", "2i", 0.4236, 0.3108, 0.77], ["C", "2i", 0.4514, 0.8214, 0.7957], ["C", "2i", 0.4495, 0.8302, 0.8982], ["H", "2i", 0.0977, 0.413, 0.5904], ["H", "2i", 0.1131, 0.4109, 0.3024], ["H", "2i", 0.1261, 0.6479, 0.1384], ["H", "2i", 0.3378, 0.5076, 0.4821], ["H", "2i", 0.2979, 0.2979, 0.7458], ["H", "2i", 0.3735, 0.7765, 0.4894], ["H", "2i", 0.334, 0.8049, 0.7636], ["H", "2i", 0.3311, 0.8208, 0.9464], ["H", "2i", 0.3964, 0.1472, 0.98], ["H", "2i", 0.4052, 0.8488, 0.32], ["H", "2i", 0.3976, 0.1672, 0.3465], ["H", "2i", 0.4257, 0.4954, 0.0743], ["O", "2i", 0.0657, 0.2183, 0.7334], ["N", "2i", 0.0067, 0.775, 0.6489], ["N", "2i", 0.3315, 0.1575, 0.5311], ["Cl", "2i", 0.0642, 0.1122, 0.0652], ["Cl", "2i", 0.2106, 0.5141, 0.8857]], "relaxed_in": "r²SCAN+rVV10", "starting_structure": "a measured one from the Crystallography Open Database"}, "values": {"sites": {"C1": {"Vzz_1e21_V_per_m2": -3.06, "asymmetry": 0.08}, "C2": {"Vzz_1e21_V_per_m2": 1.3, "asymmetry": 0.45}, "C3": {"Vzz_1e21_V_per_m2": 4.4, "asymmetry": 0.16}, "C4": {"Vzz_1e21_V_per_m2": 2.06, "asymmetry": 0.76}, "C5": {"Vzz_1e21_V_per_m2": 2.8, "asymmetry": 0.23}, "C6": {"Vzz_1e21_V_per_m2": 1.16, "asymmetry": 0.33}, "C7": {"Vzz_1e21_V_per_m2": -2.63, "asymmetry": 0.33}, "C8": {"Vzz_1e21_V_per_m2": -3.37, "asymmetry": 0.76}, "C9": {"Vzz_1e21_V_per_m2": 2.23, "asymmetry": 0.46}, "C10": {"Vzz_1e21_V_per_m2": 1.46, "asymmetry": 0.93}, "C11": {"Vzz_1e21_V_per_m2": 3.09, "asymmetry": 0.12}, "C12": {"Vzz_1e21_V_per_m2": -3.52, "asymmetry": 0.06}, "C13": {"Vzz_1e21_V_per_m2": 3.34, "asymmetry": 0.07}, "C14": {"Vzz_1e21_V_per_m2": 2.68, "asymmetry": 0.47}, "C15": {"Vzz_1e21_V_per_m2": 2.66, "asymmetry": 0.3}, "C16": {"Vzz_1e21_V_per_m2": 2.95, "asymmetry": 0.29}, "C17": {"Vzz_1e21_V_per_m2": 3.34, "asymmetry": 0.05}, "C18": {"Vzz_1e21_V_per_m2": 2.6, "asymmetry": 0.29}, "C19": {"Vzz_1e21_V_per_m2": -3.81, "asymmetry": 0.51}, "C20": {"Vzz_1e21_V_per_m2": 2.93, "asymmetry": 0.39}, "C21": {"Vzz_1e21_V_per_m2": 3.05, "asymmetry": 0.04}, "C22": {"Vzz_1e21_V_per_m2": 3.18, "asymmetry": 0.1}, "H1": {"Vzz_1e21_V_per_m2": 2.88, "asymmetry": 0.06, "isotope": "2H", "quadrupole_coupling_size_MHz": 0.199, "highest_NQR_line_MHz": 0.152}, "H2": {"Vzz_1e21_V_per_m2": 2.86, "asymmetry": 0.1, "isotope": "2H", "quadrupole_coupling_size_MHz": 0.198, "highest_NQR_line_MHz": 0.153}, "H3": {"Vzz_1e21_V_per_m2": 2.83, "asymmetry": 0.04, "isotope": "2H", "quadrupole_coupling_size_MHz": 0.195, "highest_NQR_line_MHz": 0.149}, "H4": {"Vzz_1e21_V_per_m2": 2.86, "asymmetry": 0.05, "isotope": "2H", "quadrupole_coupling_size_MHz": 0.198, "highest_NQR_line_MHz": 0.151}, "H5": {"Vzz_1e21_V_per_m2": 2.76, "asymmetry": 0.06, "isotope": "2H", "quadrupole_coupling_size_MHz": 0.191, "highest_NQR_line_MHz": 0.146}, "H6": {"Vzz_1e21_V_per_m2": 2.77, "asymmetry": 0.07, "isotope": "2H", "quadrupole_coupling_size_MHz": 0.191, "highest_NQR_line_MHz": 0.147}, "H7": {"Vzz_1e21_V_per_m2": 2.91, "asymmetry": 0.06, "isotope": "2H", "quadrupole_coupling_size_MHz": 0.201, "highest_NQR_line_MHz": 0.154}, "H8": {"Vzz_1e21_V_per_m2": 2.88, "asymmetry": 0.05, "isotope": "2H", "quadrupole_coupling_size_MHz": 0.199, "highest_NQR_line_MHz": 0.152}, "H9": {"Vzz_1e21_V_per_m2": 2.86, "asymmetry": 0.06, "isotope": "2H", "quadrupole_coupling_size_MHz": 0.198, "highest_NQR_line_MHz": 0.151}, "H10": {"Vzz_1e21_V_per_m2": 2.87, "asymmetry": 0.04, "isotope": "2H", "quadrupole_coupling_size_MHz": 0.198, "highest_NQR_line_MHz": 0.151}, "H11": {"Vzz_1e21_V_per_m2": 2.72, "asymmetry": 0.07, "isotope": "2H", "quadrupole_coupling_size_MHz": 0.188, "highest_NQR_line_MHz": 0.144}, "H12": {"Vzz_1e21_V_per_m2": 2.89, "asymmetry": 0.06, "isotope": "2H", "quadrupole_coupling_size_MHz": 0.2, "highest_NQR_line_MHz": 0.153}, "O": {"Vzz_1e21_V_per_m2": -18.0, "asymmetry": 0.21, "isotope": "17O", "quadrupole_coupling_size_MHz": 11.2, "highest_NQR_line_MHz": 3.32}, "N1": {"Vzz_1e21_V_per_m2": -3.46, "asymmetry": 0.14, "isotope": "14N", "quadrupole_coupling_size_MHz": 1.71, "highest_NQR_line_MHz": 1.34}, "N2": {"Vzz_1e21_V_per_m2": -7.28, "asymmetry": 0.34, "isotope": "14N", "quadrupole_coupling_size_MHz": 3.6, "highest_NQR_line_MHz": 3.0}, "Cl1": {"Vzz_1e21_V_per_m2": 35.1, "asymmetry": 0.14, "Vzz_axis": "towards a neighbouring C", "isotope": "35Cl", "quadrupole_coupling_size_MHz": 69.3, "highest_NQR_line_MHz": 34.8}, "Cl2": {"Vzz_1e21_V_per_m2": 34.4, "asymmetry": 0.16, "Vzz_axis": "towards a neighbouring C", "isotope": "35Cl", "quadrupole_coupling_size_MHz": 68.0, "highest_NQR_line_MHz": 34.1}}}, "ground_state": {"method": "r²SCAN+rVV10", "program": "dft", "energy_above_hull_meV_per_atom": 320, "magnetic_order": "none"}, "notes_on_the_results": {"notes": ["By Löwdin's projections, Cl1's p orbital along the axis of Vzz holds 1.27 electrons, and the two across it 1.93 each on average; Cl2's p orbital along the axis of Vzz holds 1.28 electrons, and the two across it 1.93 each on average. These counts move charge from anions to cations, so they compare only between sites with like neighbours, and to about 0.03 electron. In our tests such counts followed large changes of a gradient, but not always those of about 10%.", "Where the asymmetry is near 1, Vzz's sign and axis say little.", "The remaining notes are on the crystal's structure and ground state.", "Its volume ends 7% smaller than in the measured structure from which it began. The calculation leaves out thermal and zero-point expansion."]}, "run_times": {"this_property": ["r²SCAN+rVV10 single point with electric field gradients (78 atoms, 60 k-points): 31 s on 16 vCPUs (AMD EPYC).", "r²SCAN+rVV10 single point (78 atoms, 60 k-points): 48 s on 16 vCPUs (AMD EPYC).", "Together these used 21 vCPU-minutes."]}}